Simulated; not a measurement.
{"formula": "CoAmO3", "space_group": "C2/m", "property": "refractive index and optical absorption", "method": {"name": "r²SCAN+U by independent particles, moved to HSE06's gap, without excitons, local fields, phonons or spin–orbit coupling", "program": "dft", "known_error": "In our test on PbTe, whose gap spin–orbit coupling nearly closes, this method falsely made it a solar cell of 28% efficiency."}, "notes": ["Spin–orbit coupling, which is left out, splits a partly filled f shell, and may change the gap and this spectrum markedly.", "The onsets share the error of HSE06's gap. We have no test on such magnets, and in our tests on four magnetic dioxides of actinides HSE06 missed the measured gap by 0.3 eV on average.", "Coordinates of k are in the reciprocal axes of the conventional cell.", "The remaining notes are on the crystal's structure and ground state.", "Nearly all the compounds of Am from which the hull is built are copies of like elements' compounds, so a missing competing phase is likelier than usual.", "A partly filled 5f shell has several states in r²SCAN, and a calculation can end in one that is up to 0.1 eV per atom above the lowest, with another gap and another ranking of the magnetic orders. In our tests against measurement, r²SCAN bound trivalent americium too weakly, by about 0.8 eV for each Am atom, and tetravalent by 0.4. So it can make americium divalent where it really isn't.", "The ground state's moments on americium are the spins alone, without the orbital moments that spin–orbit coupling brings. In trivalent americium, the usual kind, the orbital moment cancels the spin, so americium may really have no moment.", "r²SCAN puts the filled 5f levels of americium too high and the empty ones too low, so the real gap may be much wider than r²SCAN's, as it was by 1.5 to 2 eV in our tests of three dioxides.", "r²SCAN+U can choose the wrong magnetic order, or give one to a crystal that really has none."], "caution": "Some of these results are doubtful; see the notes after them.", "values": {"refractive_index_at_long_wavelengths": 2.52, "electronic_permittivity": 6.36, "refractive_index_at_589_nm": 2.79, "refractive_index_at_589_nm_by_polarisation": {"along b": 2.61, "at 15° from c": 2.71, "at 28° from a": 3.02}, "birefringence_at_long_wavelengths": 0.255, "birefringence_at_589_nm": 0.408, "abbe_number": null, "onset_of_direct_absorption_at_1_per_μm_eV": 2.58, "onset_above_band_gap_eV": 0.13, "onset_of_direct_absorption_at_10_per_μm_eV": 2.61, "direct_absorption_at_589_nm_per_μm": 0, "efficiency_of_an_ideal_solar_cell_0.5_μm_thick_by_direct_absorption_percent": 10.4}, "structure": {"cell": {"a": 9.057, "b": 5.212, "c": 4.911, "beta": 103.61}, "sites": [["Co", "2a", 0, 0, 0], ["Co", "2c", 0, 0, 0.5], ["Am", "4i", 0.3265, 0, 0.2805], ["O", "4i", 0.1652, 0, 0.8276], ["O", "8j", 0.0851, 0.2401, 0.2954]], "relaxed_in": "r²SCAN+U (U = 2.3 eV on Co)", "starting_structure": "a guess, made by putting other elements into another crystal's structure, with its cell estimated from like compounds, by learned potentials and a fit to DFT's volumes"}, "ground_state": {"method": "r²SCAN+U", "program": "dft", "energy_above_hull_meV_per_atom": 252, "magnetic_order": "ferromagnetic"}, "notes_on_the_results": {"notes": ["Spin–orbit coupling takes much of r²SCAN+U's gap, so this spectrum, which lacks it, may be far from the real one.", "Every transition is moved up by 2.38 eV, which makes the least direct gap 2.58 eV, as in HSE06. The band gap in HSE06 is 2.45 eV, and without phonons nothing is absorbed between the two.", "The transition across r²SCAN+U's least direct gap, at a point near k = (0.93, 0, −0.06), is weak: its Kane energy 2|p|²/m is 0.01 eV, as a mean over polarisations. No transition at that point up to 3.0 eV higher has a mean Kane energy of 1 eV. But absorption is strong just above that gap, so the transition across the least direct gap doesn't describe the edge.", "The polarisations' onsets lie close together: their spread, from where one reaches 1 per μm to where all do, is 0.01 eV.", "Up to 10 eV, the mean ε₂, smoothed by 0.1 eV, has peaks of 7.9 at 3.1 eV, 3.6 at 4.7 eV, 7.1 at 7.3 eV and 5.4 at 8.8 eV.", "The mean index rises by 0.6301 from 656 to 486 nm, for an Abbe number of 2.8, which doesn't count, since the crystal absorbs at or near those wavelengths.", "Sunlight (AM1.5G) offers 6.8 mA/cm² above the band gap of 2.45 eV, of which a film 500 nm thick on a mirror, with no reflection at its front, absorbs 5.2 by direct transitions. With only the radiative loss of a perfect absorber with that gap, a film's efficiency would be 10.4%. That is as uncertain as the absorption near the edge.", "The shift exceeds the gap that it corrects, so the strength of the absorption near the edge is uncertain. Where that absorption is strong, the index is uncertain too, even at long wavelengths. In a magnet one shift for all transitions is crude, and those within an ion's own shell, which colour many such crystals, are missing. With Am, spin–orbit coupling could lower the edge by anything from almost nothing to about 1.2 eV, and no value from this spectrum is corrected for that. If p, d or f levels of Am form a band edge, spin–orbit coupling mixes them, which can brighten a weak or forbidden transition, though not one that parity forbids. r²SCAN+U misplaces the f levels of Am, so the transitions from or to them are unreliable.", "If this gap lies between the filled and the empty d levels of Co, HSE06 may overstate it, since in pyrite it sets such levels over 1 eV farther apart than GW does (Zhang and Jiang, 2021, Front. Chem. 9, 747972). The onsets would then be too high, and the index too low.", "The remaining notes are on the crystal's structure and ground state.", "One compound that might be among its lowest competing phases, Co₃Am₄O₁₀ (structure by analogy, space group P2_1/c, with 68 atoms in its primitive cell), went uncalculated, so the energy above the hull may be too low.", "Another structure of this formula, one built by analogy with a form of EuCoO₃, in space group P2_1/m, lies 138 meV per atom below the crystal."]}, "run_times": {"this_property": ["HSE06 single point with band energies, 2 runs (10 atoms, 64 k-points, bands at 3 k-points, spin-polarised): 88 s to 1.8 min each on 16 vCPUs.", "PBEsol+U single point, 2 runs (10 atoms, 24 k-points, spin-polarised): 10 to 11 s each on 4 vCPUs (Intel Xeon).", "PBEsol+U search for the lowest filling of the orbitals (10 atoms, 24 k-points, spin-polarised, light settings): 1.9 min on 4 vCPUs (Intel Xeon).", "r²SCAN+U single point with independent-particle optics, 2 runs (10 atoms, 800 k-points, spin-polarised): 2.8 min (1 k-point for the optics, 46 empty bands) and 12 min (61 empty bands, k·p interpolation between the k-points) on 16 vCPUs (Intel Xeon).", "Together these used 5.0 vCPU-hours."]}}